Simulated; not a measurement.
{"formula": "InAlP2", "space_group": "P-4m2", "property": "a dopant's or impurity's charge states, levels and formation energy", "of": {"defect": "Sr on In's site"}, "series": ["Guests on In's site in InAlP2 (P-4m2)", "Sr on In's site in different crystals"], "results": {"r²SCAN": {"method": {"name": "r²SCAN supercell at one k-point, searched from several starting structures in PBEsol, corrected for its size, and set against HSE06's band edges, with the energies of the states that are stable or nearly so from a larger supercell of 96 atoms", "program": "VASP 6.6.1 for the supercells and the alignment of the band edges, and our DFT code for the host's permittivities, gap in HSE06 and competing phases, with our own scripts for the search, the relaxations and the size correction", "known_error": "As it's run here, 23 levels of single acceptors were 0.20 eV from measured ones on average, or 48% of their mean depth, and mostly too deep. It gave no value for 1 more, which may be the harder ones. The tests of the method as it's run here weren't blind: the calculation, and our rules for which values count, were refined after results on those cases had been seen, though nothing was fitted to them. With earlier builds and no larger supercell, a blind test missed our pass mark on 15 acceptors, whose depths were 0.20 eV from measured ones on average (75% of the mean depth), and mostly too large. Localised holes have come out as much as 0.8 eV too deep, which for Zn in Ga₂O₃ was 108% of the measured depth. Formation energies were checked only for 8 interstitial 3d metals in Si, and were 0.43 eV (16%) from measured ones on average, and mostly too low.", "formation_energies": "They are VASP's, all raised by 0.01 eV, which is our DFT code's difference from it on single points at a charge of −1, each with its own elements. That is because VASP's PAW files here are lighter."}, "values": {"host_band_gap_in_HSE06_eV": 2.27, "stable_charges": [0, -1], "further_charges_may_be_stable": true, "transition_levels": [{"charges": "0/-1", "rests_on": "the carrier's orbital in the distorted cell without it, which avoids self-interaction", "above_valence_band_eV": 0.56, "below_conduction_band_eV": 1.7, "kind": "hole localised at the defect"}], "formation_energy_with_fermi_level_at_valence_band_top_eV": {"0": 2.84, "-1": 3.4}, "formation_energy_with_fermi_level_in_mid_gap_eV": 2.27, "growth_for_these_energies": {"favours_the_defect": "most", "chemical_potentials_from_elements_at_0_K_eV": {"Sr": -2.39, "In": -0.52}, "in_equilibrium_with": ["the phases into which the crystal would decompose, in its place", "solid InP from the Materials Project", "solid SrP₃ from the Materials Project", "solid SrIn₂P₂ from the Materials Project"]}, "unpaired_electrons": {"0": 1, "-1": 0}}, "bader_charges": {"method": "Bader's partition of r²SCAN's density in our DFT code, on VASP's structures and spins, in units of e. They are usually much smaller than formal charges.", "by_the_cell's_charge": {"−1": {"guest": 1.42, "atom_that_it_replaces": 0.97, "nearest_neighbours": [{"element": "P", "count": 4, "mean_charge": -1.83, "in_the_perfect_crystal": -1.59}]}}}, "second_code": {"method": "Our DFT code repeated the stable states in r²SCAN as single points on VASP's structures and spins, with its own PAW files and its own energies of the elements. It then searched each for a lower electronic state, with the spin free and the atoms held. The structures, the band edges, any change in a larger supercell and any hydrogen-like estimate are taken from the first calculation, so those aren't checked. For a localised carrier only the closed shell at its structure was repeated, since its energy is taken from that.", "levels_above_valence_band": {"(0/−1)": {"VASP_eV": 0.56, "dft_eV": 0.56, "difference_as_percent_of_the_gap": -0.1}}, "formation_energy_from_the_elements_in_mid_gap": {"VASP_eV": 0.39, "dft_eV": 0.4, "difference_as_percent": 2.1}, "search_by_charge": {"−1": "It found no state more than 0.05 eV lower."}}}, "HSE06": {"method": {"name": "HSE06 supercell at one k-point, with the atoms relaxed from where r²SCAN left them after a search in PBEsol, and corrected for its size, with r²SCAN's changes of energy in a larger supercell of 96 atoms", "program": "Our DFT code, after the semilocal runs in VASP 6.6.1, with our own scripts for the search, the relaxations and the size correction", "known_error": "As it's run here, 22 levels of single acceptors were 0.12 eV from measured ones on average, or 29% of their mean depth. It gave no value for 2 more, which may be the harder ones. The tests of the method as it's run here weren't blind: the calculation, and our rules for which values count, were refined after results on those cases had been seen, though nothing was fitted to them. It usually binds a localised hole less deeply than the study in r²SCAN does."}, "values": {"host_band_gap_eV": 2.27, "stable_charges": [2, 0, -1], "transition_levels": [{"charges": "+2/0", "above_valence_band_eV": 0.23, "below_conduction_band_eV": 2.03}, {"charges": "0/-1", "above_valence_band_eV": 0.39, "below_conduction_band_eV": 1.88}], "capture_of_a_carrier": {"charge_before": 0, "captures": "electron", "zero_phonon_line_eV": 1.88, "relaxation_energy_eV": 0.29, "mean_phonon_energy_meV": 30, "huang_rhys_factor": 9.7, "classical_barrier_to_nonradiative_capture_eV": 2.19, "emission_peak_if_radiative_eV": 1.59, "emission_width_at_300_K_eV": 0.3}}}, "DD-RSH-CAM": {"method": {"name": "DD-RSH-CAM supercell at one k-point, with the atoms relaxed from where r²SCAN left them after a search in PBEsol, and corrected for its size, with r²SCAN's changes of energy in a larger supercell of 96 atoms", "program": "Our DFT code, after the semilocal runs in VASP 6.6.1, with our own scripts for the search, the relaxations and the size correction", "known_error": "As it's run here, 20 levels of single acceptors were 0.53 eV from measured ones on average, or 122% of their mean depth, and mostly too deep. We count that as a miss. It gave no value for 4 more, which may be the harder ones. The tests of the method as it's run here weren't blind: the calculation, and our rules for which values count, were refined after results on those cases had been seen, though nothing was fitted to them. Localised holes have come out over 1 eV too deep, which for Li in MgO is over 150% of the measured depth."}, "values": {"host_band_gap_eV": 2.38, "stable_charges": [2, 0, -1], "transition_levels": [{"charges": "+2/0", "above_valence_band_eV": 0.33, "below_conduction_band_eV": 2.05}, {"charges": "0/-1", "above_valence_band_eV": 0.5, "below_conduction_band_eV": 1.88}]}}}, "formation_energy_from_the_elements_in_mid_gap": {"about": "The guest comes from its element at 0 K, and any atom that it replaces returns to its own, so no compound limits their chemical potentials. The Fermi level is in the middle of HSE06's gap, and each method has its own lowest charge there. The elements have r²SCAN's structures and magnetic orders in each method, but for weak moments and moves worth under 0.05 eV, and any change that r²SCAN found in a larger supercell is added in each. Unless it's noted otherwise, the r²SCAN and rev-vdW-DF2 values are VASP's, shifted by our DFT code's difference from it on single points in r²SCAN. The HSE06 value comes from the same code and supercells as its levels, with no dispersion forces. The rev-vdW-DF2 value comes from single points in VASP on r²SCAN's structures and spins, at each charge within 0.5 eV of the lowest in r²SCAN. HSE06's and rev-vdW-DF2's formation energies haven't been checked against measurements.", "r²SCAN": {"program": "VASP, shifted towards our DFT code", "charge": -1, "energy_eV": 0.4}, "HSE06": {"program": "our DFT code", "charge": -1, "energy_eV": 0.41, "by_charge_with_fermi_level_at_valence_band_top_eV": {"+2": 0.69, "0": 1.16, "−1": 1.54}}, "rev-vdW-DF2": {"program": "VASP, shifted towards our DFT code", "charge": -1, "energy_eV": 0.23}, "agreement": {"on_the_sign": "they agree", "spread_eV": 0.18, "spread_as_percent_of_the_mean_size": 52}}, "explaining_quantities": {"about": "These are for the first supercell, and the charges that came out stable, except those whose energy is only an estimate. Each functional relaxes from the last one's structure, and stops once it's predicted to gain under 8 meV more (16 in r²SCAN, after its first step), so distances may be a few hundredths of an Å off its own minimum, or still the last one's. One k-point can split bonds that should be equal, by as much as 6% for a soft centre in a narrow gap, and so a splitting of that size doesn't show a real distortion. A guest's move off its site may be false too. Orbitals are Kohn–Sham ones at the supercell's one k-point, which misses the band edges, and count from that functional's own valence-band top with no correction for the cell's charge, so they aren't transition levels. The nearest atoms needn't all be bonded.", "host_band_edges_on_r²SCAN's_structure_with_the_mean_potentials_aligned": {"r²SCAN": {"valence_band_top_eV": 0.0, "conduction_band_bottom_eV": 1.92}, "HSE06": {"valence_band_top_eV": -0.27, "conduction_band_bottom_eV": 2.0}}, "host_static_permittivity_in_r²SCAN_principal_values": [10.9, 10.9, 11.0], "r²SCAN": {"moments_and_shares": "within VASP's atomic spheres", "nearest_atoms_of_the_replaced_atom_Å": {"P": [2.54, 2.54, 2.54, 2.54]}, "by_charge": {"0": {"nearest_atoms_Å": {"P": [2.81, 2.82, 2.83, 2.84]}, "guest_off_its_site_Å": 0.34, "largest_move_of_a_host_atom_Å": 0.63, "percent_of_the_trapped_carrier_on_the_guest": 11}, "-1": {"nearest_atoms_Å": {"P": [2.82, 2.82, 2.82, 2.83]}, "guest_off_its_site_Å": 0.03, "largest_move_of_a_host_atom_Å": 0.31, "the_cell's_moment_μB": 0, "highest_filled_orbital": {"eV": 0.04, "percent_on_the_guest": 11}, "lowest_empty_orbital": {"eV": 2.17, "percent_on_the_guest": 4}}}}, "HSE06": {"moments_and_shares": "Hirshfeld's and Voronoi's, in our DFT code", "nearest_atoms_of_the_replaced_atom_Å": {"P": [2.54, 2.54, 2.54, 2.54]}, "by_charge": {"+2": {"nearest_atoms_Å": {"P": [2.88, 2.91, 2.92, 2.96], "Al": [3.58]}, "guest_off_its_site_Å": 0.8, "largest_move_of_a_host_atom_Å": 1.08, "the_cell's_moment_μB": 1, "moment_on_the_guest_μB": 0.07, "highest_filled_orbital": {"eV": -0.36, "percent_on_the_guest": 4}, "lowest_empty_orbital": {"eV": 0.67, "percent_on_the_guest": 6}}, "0": {"nearest_atoms_Å": {"P": [2.81, 2.82, 2.83, 2.85]}, "guest_off_its_site_Å": 0.35, "largest_move_of_a_host_atom_Å": 0.65, "the_cell's_moment_μB": 1, "moment_on_the_guest_μB": 0.08, "highest_filled_orbital": {"eV": -0.2, "percent_on_the_guest": 6}, "lowest_empty_orbital": {"eV": 0.67, "percent_on_the_guest": 7}}, "-1": {"nearest_atoms_Å": {"P": [2.78, 2.79, 2.79, 2.79]}, "guest_off_its_site_Å": 0.02, "largest_move_of_a_host_atom_Å": 0.27, "the_cell's_moment_μB": 0, "highest_filled_orbital": {"eV": -0.05, "percent_on_the_guest": 6}, "lowest_empty_orbital": {"eV": 2.56, "percent_on_the_guest": 2}}}}, "DD-RSH-CAM": {"moments_and_shares": "Hirshfeld's and Voronoi's, in our DFT code", "nearest_atoms_of_the_replaced_atom_Å": {"P": [2.54, 2.54, 2.54, 2.54]}, "by_charge": {"+2": {"nearest_atoms_Å": {"P": [2.88, 2.9, 2.92, 2.95], "Al": [3.57]}, "guest_off_its_site_Å": 0.82, "largest_move_of_a_host_atom_Å": 1.09, "the_cell's_moment_μB": 1, "moment_on_the_guest_μB": 0.07, "highest_filled_orbital": {"eV": -0.36, "percent_on_the_guest": 3}, "lowest_empty_orbital": {"eV": 0.84, "percent_on_the_guest": 6}}, "0": {"nearest_atoms_Å": {"P": [2.8, 2.81, 2.82, 2.84]}, "guest_off_its_site_Å": 0.36, "largest_move_of_a_host_atom_Å": 0.65, "the_cell's_moment_μB": 1, "moment_on_the_guest_μB": 0.08, "highest_filled_orbital": {"eV": -0.2, "percent_on_the_guest": 6}, "lowest_empty_orbital": {"eV": 0.85, "percent_on_the_guest": 7}}, "-1": {"nearest_atoms_Å": {"P": [2.79, 2.79, 2.8, 2.81]}, "guest_off_its_site_Å": 0.02, "largest_move_of_a_host_atom_Å": 0.28, "the_cell's_moment_μB": 0, "highest_filled_orbital": {"eV": -0.03, "percent_on_the_guest": 7}, "lowest_empty_orbital": {"eV": 2.69, "percent_on_the_guest": 2}}}}}, "structure": {"host": {"relaxed_in": "r²SCAN", "relaxed_by": "our DFT code", "cell": {"a": 4.016, "c": 5.694}, "sites": [["In", "1a", 0, 0, 0], ["Al", "1c", 0.5, 0.5, 0.5], ["P", "2g", 0, 0.5, 0.2724]], "starting_structure": "a calculated one, made by putting other elements into a structure from the Materials Project or the Crystallography Open Database and relaxing it with the learned potential PET-OMat"}, "defect_in_r²SCAN": {"supercell_vectors_Å": [[-4.016, -8.033, -5.694], [4.016, -8.033, 5.694], [-8.033, 4.016, 5.694]], "the_16_nearest_atoms_from_the_guest_by_charge_Å": {"0": [["P", -2.09, -0.32, -1.85], ["P", 2.11, -0.32, -1.85], ["P", 0.01, 2.19, 1.79], ["P", 0.01, -2.39, 1.53], ["In", 0.01, 3.78, -0.22], ["Al", -2.1, 1.77, 2.81], ["Al", 2.11, 1.78, 2.83], ["In", 3.97, -0.3, -0.15], ["In", -3.99, -0.33, -0.22], ["Al", -2.04, 1.67, -3.06], ["Al", 2.04, 1.67, -3.06], ["Al", -2.0, -2.35, 2.73], ["Al", 2.01, -2.36, 2.73], ["In", 0.05, -4.25, -0.13], ["Al", -2.01, -2.31, -3.04], ["Al", 2.05, -2.32, -3.05]], "-1": [["P", 0.04, 2.2, 1.76], ["P", 0.02, -2.2, 1.76], ["P", -2.18, -0.03, -1.79], ["P", 2.21, -0.02, -1.77], ["In", 0.01, 3.96, 0.0], ["In", 0.03, -3.98, 0.01], ["In", -4.0, -0.04, -0.08], ["In", 4.01, 0.01, -0.01], ["Al", -2.0, 2.05, 2.88], ["Al", -2.01, -2.06, 2.89], ["Al", -2.06, 1.99, -2.93], ["Al", 2.06, 1.99, -2.93], ["Al", 2.03, -2.07, 2.91], ["Al", 2.05, 2.06, 2.91], ["Al", -2.04, -2.04, -2.93], ["Al", 2.08, -2.03, -2.93]]}}}, "notes": {"on all the methods": ["Charges from +3 to −1 were calculated, in a supercell of 48 atoms whose images lie 10.6 Å apart. There, at one mean-value k-point, away from Γ, VASP relaxed 61 defect structures with PBEsol, and then, with r²SCAN, the best at each charge that the defect held. A relaxation stops, often at its first step in the second functional, once it is predicted to gain under 4 meV more in the first or 8 meV in the second (16 after its first step), and that gain is counted. One that runs out of steps may have up to 50 meV left. The size correction (after Kumagai and Oba) uses a static permittivity of 10.9 to 11.0 by axis. Of the structures in PBEsol, 32 began from random distortions, at charges of +2, +1, 0 and −1. Where PBEsol left other forms near the best there, the lowest few were relaxed in r²SCAN too. Last, seven in PBEsol began from the best structure of a nearby charge. That stage, with its finds carried to nearby charges, lowered the first supercell's own state by 0.31 eV at +3 and 0.54 eV at +2.", "Only the nearest neighbours are listed, so longer bonds may be left out.", "Every value leaves out spin–orbit coupling, which in r²SCAN narrows the host's gap by 0.05 eV (3%).", "The host was relaxed with its symmetry kept. On a coarser k-mesh that both codes took, VASP's gap with the supercell's PAW files differs from our DFT code's in HSE06 by +0.003 eV (+0.1%), and in DD-RSH-CAM by +0.011 eV (+0.5%).", "DD-RSH-CAM's share of exact exchange comes from the electronic permittivity in r²SCAN, and wasn't made self-consistent. Fitted to the screening in the random-phase approximation on r²SCAN's bands, its inverse range is 1.22 Å⁻¹.", "The search can still miss a lower structure. In 91 settled defects of a random sample, twelve further random starting structures at each charge that they held lowered the least energy at some Fermi level by over 0.1 eV in 11, in r²SCAN's first supercell. The median of those falls was 0.4 eV (17% of the gap), and the largest 1.9 eV. Counting unstable charges too, 27 of 424 states fell by over 0.1 eV. This record's values include no such further random structures.", "At a charge of +3, the stage with random starts replaced the search's earlier state, for a gain of under 0.5 eV. That earlier state didn't go on to any larger supercell or hybrid, where it could be the lower. ", "To scale any error here, 0.1 eV is 4.4% of this crystal's gap in HSE06. The tests and other runs of ours that the methods' notes cite mostly used earlier builds of the programs."], "on r²SCAN": ["Aligned by the mean electrostatic potential, HSE06's valence-band top lies 0.27 eV below r²SCAN's, and its conduction-band bottom 0.08 eV above r²SCAN's, whose gap is 1.92 eV with the supercell's settings. Unless it is said below, a deep level stays put while those edges move, so its depth changes by that edge's shift.", "With r²SCAN, VASP also relaxed the states that are stable or nearly so in a larger supercell, of 96 atoms whose images lie 13.9 Å apart, and corrected them likewise. That changed their energies by +0.12 eV at 0 with the hole trapped and +0.07 eV at −1. The results include those changes, while the structures and the relaxation that follows a capture are the first cell's. Any other charge takes the change of the nearest one that was repeated without a trapped carrier. Counting from the valence-band top, the first cell alone gave (0/−1) at 0.61 eV.", "At the level (0/−1) the hole is localised on a single P (one with 2 Al, 1 In and 1 Sr neighbours). Its energy is taken from the orbital that it empties, in the distorted cell with that orbital filled, since r²SCAN would spread it out, and moves with the valence-band top from r²SCAN to HSE06. It isn't clear whether one of its orbitals shifts with a band edge from r²SCAN to HSE06, which leaves its donor level unsettled.", "At a charge of −1, it has 4 P at 2.82 Å, where In had 4 P at 2.54 Å. At a charge of 0 the defect has the localised hole. 47% of its orbital is on one P, with 11% on one Sr and 7% on another P nearby. The first P's 2 bonds to Al, of 2.32 Å, lengthen by 0.06 Å, its bond to In, of 2.49 Å, lengthens by 0.06 Å, and its bond to Sr, of 2.82 Å, lengthens by 0.02 Å. The P moves 0.22 Å relative to those neighbours.", "These energies put the crystal 14 meV per atom above its competing phases of other formulas, which is within the functional's error, so it is taken as level with them, which narrows the chemical potentials' range or fixes them.", "The following capture's numbers are only for information, and aren't settled, since the carrier is loosely trapped, and in an earlier test in GaN such a one's emission came out 0.8 eV too low, or 23% of its gap. At a charge of 0 the defect can capture an electron from the conduction-band bottom, which frees 1.70 eV. The atoms then move, by 4.0 amu^½ Å in mass-weighted distance, and give 0.27 eV to phonons, so the emission peaks at 1.43 eV. Of that relaxation, 0.07 eV is the correction for the cell's size, mostly for the ions' polarisation beyond it. The motion and its forces are only those within the cell. By the forces that set off that motion, the phonons' mean energy is 30 meV, and so the Huang–Rhys factor is 9.2. That makes the band 0.21 eV wide at half its height in the cold, and 0.29 eV at 300 K. The two states' parabolas cross 1.9 eV up, which is the classical barrier to capture without light. Any error in HSE06's gap passes into these energies.", "At a charge of +2, r²SCAN's own state would be stable. It is left out, since this method can't put a further hole's energy on the same footing as the trapped first one's, so the defect may well turn positive.", "These further numbers aren't settled. A state at a charge of +2 isn't counted, since this method can't put a further, loosely held hole on the same footing as the trapped first one. If it is counted, then by r²SCAN's own states, at +3, +2, +1, 0 and −1, without the trapped one, (+2/−1) lies 0.33 eV above the valence-band top.", "In GaN, two holes that spread as far over their neighbours as this one still came out about 0.2 eV too deep, or 6% of its gap, in the larger supercell.", "The chemical potentials rest on energies at 0 K in r²SCAN, by our DFT code, of the elements, the host and any competing phases, each relaxed within its symmetry and searched for lower magnetic states in small cells. Those phases were picked from lists of known and predicted crystals by earlier calculations and learned potentials' estimates, so one may have been missed. Unmeasured cells that seem to be only the host with a little of the guest weren't counted."], "on HSE06": ["Our DFT code then relaxed the perfect cell and seven of the defect's structures in HSE06, on the same lattice. The perfect cell's atoms hardly moved. The valence-band top and the gap of 2.27 eV are HSE06's by our DFT code for the crystal's own cell, whose atoms were relaxed likewise, but on a k-mesh and with its symmetry kept. That hardly changed the gap.", "At each structure's end our DFT code searched for a lower electronic state, with the net spin free. The atoms were held in that search, so it can miss a state that is lower only once they have moved. For the states that count it found none more than 0.03 eV lower.", "With r²SCAN, VASP also relaxed the states that are stable or nearly so in a larger supercell, of 96 atoms whose images lie 13.9 Å apart, and corrected them likewise. That changed their energies by +0.12 eV at 0 and +0.07 eV at −1. HSE06 wasn't run in that cell, and its energies at those charges are given the same changes. Any other charge takes the change of the nearest one that was repeated without a trapped carrier. Where its own hole is spread and not trapped, that state takes the change of the one without it.", "As the Fermi level rises through the gap, the defect's charge goes from +2 to 0, then −1. (+2/0) lies 0.23 eV above the valence-band top and 2.03 eV below the conduction-band bottom.", "Counting from the valence-band top, the study from r²SCAN's energies, in the same gap, has (0/−1) at 0.56 eV. That study's energy at a charge of 0 isn't plain r²SCAN's, whose self-interaction tends to spread a carrier. The trapped hole's energy is taken from its orbital, as calculated in the same structure without that carrier.", "At a charge of −1, it has 4 P at 2.79 Å, where In had 4 P at 2.54 Å. At a charge of 0, with one unpaired electron and 51% of the atoms' spin on one P, it has 4 P at 2.81 to 2.85 Å, where In had 4 P at 2.54 Å, and lies 0.3 Å off the site.", "The defect's own relaxation in HSE06 gained 0.03 eV at +2, 0.04 eV at +1, 0.01 eV at 0 and 0.01 eV at −1. With self-interaction taken out, the study in r²SCAN traps a hole 0.56 eV from the valence-band top, at a charge of 0. Methods can differ by half an eV or more on such a carrier, even on one structure.", "Of that relaxation, 0.05 eV is the correction for the cell's size, mostly for the ions' polarisation beyond it. The motion and its forces are only those within the cell. By the forces that set off that motion, the phonons' mean energy is 30 meV, and so the Huang–Rhys factor is 9.7. That makes the band 0.22 eV wide at half its height in the cold, and 0.30 eV at 300 K. The two states' parabolas cross 2.2 eV up, which is the classical barrier to capture without light. Any error in HSE06's gap passes into these energies. Stiff modes rule the phonons' mean energy, so the Huang–Rhys factor is a lower bound. This hybrid's light, as it's calculated here, wasn't checked against measurement.", "That near the valence-band top, and at so high a charge, (+2/0) may not lie in the gap at all, given the error of the correction for the cell's size.", "These further numbers aren't settled. A state at a charge of +3 isn't counted, since a carrier is held only weakly or loosely, and a distortion that wasn't calculated might trap it. If it is counted, then by HSE06's own states, at +3, +2, +1, 0 and −1, the uncounted state at a charge of +3 misses being stable by 0.76 eV. The energy of so spread a hole depends on the cell. At its one k-point, the perfect crystal's highest filled level lies 0.41 eV below the valence-band top, and the hole gains up to 0.12 eV by exchange with itself.", "The search can miss holes that are trapped on separate anions, and the hybrid was given a further start for them only where its notes say so, on one choice of atoms. So a state with several holes may lie lower than any here, by some tenths of an eV or more, which would move or add levels on the valence band's side."], "on DD-RSH-CAM": ["Our DFT code then relaxed the perfect cell and seven of the defect's structures in DD-RSH-CAM, on the same lattice. The perfect cell's atoms moved by up to 0.01 Å, which gained 0.00 eV, and the defect's structures were given the same moves beforehand. The valence-band top and the gap of 2.38 eV are DD-RSH-CAM's by our DFT code for the crystal's own cell, whose atoms were relaxed likewise, but on a k-mesh and with its symmetry kept. That hardly changed the gap. DD-RSH-CAM's share of exact exchange falls from 100% at short range to 12% at long range, which is the inverse of the crystal's electronic permittivity, and is half way between at 0.4 Å.", "At each structure's end our DFT code searched for a lower electronic state, with the net spin free. The atoms were held in that search, so it can miss a state that is lower only once they have moved. For the states that count it found none more than 0.03 eV lower.", "With r²SCAN, VASP also relaxed the states that are stable or nearly so in a larger supercell, of 96 atoms whose images lie 13.9 Å apart, and corrected them likewise. That changed their energies by +0.12 eV at 0 and +0.07 eV at −1. DD-RSH-CAM wasn't run in that cell, and its energies at those charges are given the same changes. Any other charge takes the change of the nearest one that was repeated without a trapped carrier. Where its own hole is spread and not trapped, that state takes the change of the one without it.", "As the Fermi level rises through the gap, the defect's charge goes from +2 to 0, then −1. (+2/0) lies 0.33 eV above the valence-band top and 2.05 eV below the conduction-band bottom.", "Counting from the valence-band top, the study from r²SCAN's energies, in HSE06's gap of 2.3 eV, has (0/−1) at 0.56 eV. That puts (0/−1) 1.70 eV below HSE06's conduction-band bottom. That study's energy at a charge of 0 isn't plain r²SCAN's, whose self-interaction tends to spread a carrier. The trapped hole's energy is taken from its orbital, as calculated in the same structure without that carrier.", "At a charge of −1, it has 4 P at 2.80 Å, where In had 4 P at 2.54 Å. At a charge of 0, with one unpaired electron and 50% of the atoms' spin on one P, it has 4 P at 2.80 to 2.84 Å, where In had 4 P at 2.54 Å, and lies 0.4 Å off the site.", "The defect's own relaxation in DD-RSH-CAM gained 0.03 eV at +2, 0.02 eV at +1, 0.01 eV at 0 and 0.01 eV at −1. With self-interaction taken out, the study in r²SCAN traps a hole 0.56 eV from the valence-band top, at a charge of 0. Methods can differ by half an eV or more on such a carrier, even on one structure.", "Of that relaxation, 0.05 eV is the correction for the cell's size, mostly for the ions' polarisation beyond it. The motion and its forces are only those within the cell. By the forces that set off that motion, the phonons' mean energy is 30 meV, and so the Huang–Rhys factor is 9.6. That makes the band 0.22 eV wide at half its height in the cold, and 0.30 eV at 300 K. The two states' parabolas cross 2.2 eV up, which is the classical barrier to capture without light. Any error in DD-RSH-CAM's gap passes into these energies. Stiff modes rule the phonons' mean energy, so the Huang–Rhys factor is a lower bound. This hybrid's light, as it's calculated here, wasn't checked against measurement.", "These further numbers aren't settled. A state at a charge of +3 isn't counted, since a carrier is held only weakly or loosely, and a distortion that wasn't calculated might trap it. If it is counted, then by DD-RSH-CAM's own states, at +3, +2, +1, 0 and −1, the uncounted state at a charge of +3 misses being stable by 0.67 eV. The energy of so spread a hole depends on the cell. At its one k-point, the perfect crystal's highest filled level lies 0.41 eV below the valence-band top, and the hole gains up to 0.21 eV by exchange with itself.", "The search can miss holes that are trapped on separate anions, and the hybrid was given a further start for them only where its notes say so, on one choice of atoms. So a state with several holes may lie lower than any here, by some tenths of an eV or more, which would move or add levels on the valence band's side."]}, "run_times": ["HSE06 single point, with a search for lower states, in our DFT code, 2 runs (48 atoms): 66 to 80 s each on 8 vCPUs (AMD EPYC, Intel Xeon).", "HSE06 relaxation, with a search for lower states, in our DFT code, 8 runs (48 atoms): 31 to 715 s each on 8 vCPUs (AMD EPYC, Intel Xeon).", "HSE06 band edges of the host in our DFT code (4 atoms): 3 s on 16 vCPUs (AMD EPYC).", "HSE06 relaxation of the host's own cell in our DFT code (4 atoms): 10 s on 8 vCPUs (Intel Xeon).", "HSE06 band edges of the host in our DFT code (4 atoms): 5 s on 8 vCPUs (AMD EPYC).", "DD-RSH-CAM single point, with a search for lower states, in our DFT code, 2 runs (48 atoms): 85 to 131 s each on 8 vCPUs (AMD EPYC, Intel Xeon).", "DD-RSH-CAM relaxation, with a search for lower states, in our DFT code, 8 runs (48 atoms): 56 to 836 s each on 8 vCPUs (AMD EPYC, Intel Xeon).", "DD-RSH-CAM band edges of the host in our DFT code (4 atoms): 5 s on 16 vCPUs (AMD EPYC).", "DD-RSH-CAM relaxation of the host's own cell in our DFT code (4 atoms): 28 s on 8 vCPUs (Intel Xeon).", "DD-RSH-CAM band edges of the host in our DFT code (4 atoms): 12 s on 8 vCPUs (Intel Xeon).", "HSE06 single point of a reference in our DFT code, 2 runs (1 atoms): 14 to 15 s each on 8 vCPUs (AMD EPYC, Intel Xeon).", "r²SCAN single point, with a search for lower states, in our DFT code, 3 runs (48 atoms): 45 to 72 s each on 8 vCPUs (Intel Xeon).", "r²SCAN single point of a reference in our DFT code, 2 runs (1 atoms): 4 to 6 s each on 8 vCPUs (AMD EPYC, Intel Xeon)."]}